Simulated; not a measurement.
{"formula": "CaIrAsO6", "space_group": "P-31c", "property": "lattice thermal conductivity", "of": {"temperature_K": 300}, "method": {"name": "harmonic phonons by finite displacements in r²SCAN", "program": "Our DFT code for the forces and phonopy 4.13 for the interpolation, with our own scripts for the force constants and sums", "known_error": "In our tests of r²SCAN, 11 of 136 crystals with a measured structure had an imaginary mode, and in 7 crystals whose lowest mode was at 20i to 73i cm⁻¹, VASP's lay within 9 cm⁻¹ of it."}, "notes": ["The values leave out spin–orbit coupling.", "The remaining notes are on the crystal's structure and ground state.", "With spin–orbit coupling a gap in r²SCAN is usually too narrow, so it needn't be nearer the real one than the gap without.", "The magnetic orders were compared without spin–orbit coupling, which is strong on Ir, and can change which is lowest.", "r²SCAN can choose the wrong magnetic order, or give one to a crystal that really has none."], "caution": "Some of these results are doubtful; see the notes after them.", "values": {"conductivity_W_per_m_K": null}, "structure": {"cell": {"a": 5.041, "c": 10.016}, "sites": [["Ca", "2b", 0, 0, 0], ["Ir", "2c", "1/3", "2/3", 0.25], ["As", "2d", "2/3", "1/3", 0.25], ["O", "12i", 0.017, 0.3803, 0.6464]], "relaxed_in": "r²SCAN", "starting_structure": "a calculated one from the Alexandria database"}, "ground_state": {"method": "r²SCAN", "program": "our DFT code", "energy_above_hull_meV_per_atom": 50, "magnetic_order": "antiferromagnetic", "kind_of_order_is_decided_in_this_method": false}, "notes_on_the_results": {"notes": ["No conductivity was calculated, since the Boltzmann equation needs every phonon to be real.", "With so small a gap the electrons are smeared by 0.15 eV, as a metal's are, which can put some of them across it.", "There are imaginary modes at 2 of the 4 wavevectors that were calculated. The lowest calculated mode is 109i cm⁻¹ at M. It has 40% of its kinetic energy on O, 32% on As and 27% on Ir. O moves furthest. So the crystal would distort at 0 K, unless zero-point motion prevents it. Heat can make such a structure stable, which harmonic phonons can't show.", "The remaining notes are on the crystal's structure and ground state.", "The magnetic order is undecided, since the lowest states are too close to rank with confidence.", "Without a U, the gap in r²SCAN of a compound with moments on an open d shell can be several times too narrow.", "By the formula's charges, its Ir has four 5d electrons, and in an octahedron spin–orbit coupling usually leaves such an ion with no moment (J = 0). So the real crystal may well have no moments on Ir, and no order of them. In our tests K₂OsBr₆ and Ba₂YIrO₆ kept their moments even with the coupling, though both are really non-magnetic (Warzanowski et al., doi:10.1103/PhysRevB.108.125120, 2023; and Hammerath et al., arXiv:1707.06027, 2017)."]}, "run_times": {"this_property": ["Our DFT code, r²SCAN single point, 48 runs (spin-polarised): from 32 s (18 atoms, 216 k-points) to 2.0 min (36 atoms, 108 k-points) on 16 vCPUs, summing to 63 min.", "phonopy, phonon spectrum and thermal properties from given force constants (18 atoms): 3 s on 4 vCPUs (AMD EPYC).", "phonopy, phonon density of states from given force constants (18 atoms): 3 s on 4 vCPUs (AMD EPYC).", "Together these used 17 vCPU-hours."]}}